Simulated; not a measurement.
{"formula": "Sc2NbNi9", "space_group": "P4/mmm", "property": "magnetic ground state among collinear orders", "method": {"name": "r²SCAN", "program": "dft", "known_error": "On metals of V to Ni other than oxides and halides in our tests, it told rightly whether a magnet has a net moment or is an antiferromagnet in 82 of 96, made strong magnets' net moments 14% too large on average, and gave moments to 13 of 22 that have no magnetic order. Its competing phases and elements may have used any of our builds. Put on one zero, their energies agreed within 0.13 meV per atom in nine of ten, but about one magnetic run in fifty ended in another state."}, "notes": ["The moments are spins alone, and a site's is that within a sphere whose radius is about 0.4 of its atom's shortest bond.", "A label such as Ni2 counts that element's sites, in the structure's order.", "Moments that are too large can reverse the polarisation's sign, as they do in iron.", "In our tests r²SCAN made most magnetic metals' net moments too large, a few by over half. A weak moment can be several times too large, and even a large one may not be real."], "caution": "Some of these results are doubtful; see the notes after them.", "values": {"magnetic_order": "ferromagnetic", "kind_of_order_is_decided_in_this_method": false, "net_moment_μB_per_formula_unit": 0.23, "magnetisation_T": 0.019, "site_moments_μB": {"Ni2": 0.12, "Ni3": 0.04}, "spin_polarisation_at_fermi_level_percent": -47, "list_of_orders": [{"order": "parallel spins", "energy_meV_per_magnetic_atom": 0}, {"order": "no moments", "energy_meV_per_magnetic_atom": 1.4}]}, "structure": {"cell": {"a": 3.653, "c": 11.003}, "sites": [["Sc", "2g", 0, 0, 0.3352], ["Nb", "1a", 0, 0, 0], ["Ni", "1c", 0.5, 0.5, 0], ["Ni", "2e", 0, 0.5, 0.5], ["Ni", "2h", 0.5, 0.5, 0.3296], ["Ni", "4i", 0, 0.5, 0.1606]], "relaxed_in": "r²SCAN", "starting_structure": "a calculated one from the Alexandria database"}, "ground_state": {"method": "r²SCAN", "program": "dft", "energy_above_hull_meV_per_atom": 5}, "notes_on_the_results": {"notes": ["By their coarse meshes of k-points, the list's energies can be several meV off.", "The polarisation is averaged over about 0.1 eV, and is negative since it favours the minority spin.", "The magnetic order is undecided, since no order with opposed spins was tried. The values are for parallel spins. DFT often gives a metal weak moments that the real one lacks, so this one's may not be real.", "This is the lowest state found from two collinear starts. The list's distances and energies, per magnetic atom, are from rougher runs with fewer k-points, on the structure relaxed from parallel spins. With the full k-points, and relaxed only where that promised a gain, the best other state lies 1.1 meV per magnetic atom higher. The atoms that count as magnetic here are 2/9 of the Ni."]}}